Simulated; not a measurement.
{"formula": "MoP4O12", "space_group": "C2/c", "property": "electric field gradients and quadrupole couplings", "method": {"name": "r²SCAN+U (U = 2.7 eV on Mo)", "program": "dft", "known_error": "In our tests on 74 crystals, none a known magnet or with a U, 83 quadrupole couplings lay typically 10% from the measured ones, but small ones can be far off, and in four salts with nearly degenerate d orbitals Fe's Mössbauer splittings were mostly 1.6 to 3 times too large."}, "notes": ["The gradients are for atoms at rest. Vzz is the tensor's principal value of largest size. A coupling is the size of eQVzz/h, for the isotope's tabulated quadrupole moment Q (Stone, IAEA, INDC(NDS)-0833, 2021). A site's number counts its element's sites in the structure's order.", "The gradients are those of the magnetic state, whose order, uneven filling of the orbitals or slight distortion can give a site a gradient or an asymmetry that the structure's symmetry forbids. Where it makes a site's atoms differ, the largest is given. An NQR line leaves out the hyperfine field of that order, which would split it.", "The remaining notes are on the crystal's structure and ground state.", "The gap in r²SCAN+U may be too narrow, but a U on Mo or W can also open a gap in a crystal that is really a metal.", "r²SCAN+U can choose the wrong magnetic order, or give one to a crystal that really has none."], "caution": "Some of these results are doubtful; see the notes after them.", "values": {"sites": {"Mo": {"Vzz_1e21_V_per_m2": -13.4, "asymmetry": 0.86, "isotope": "95Mo", "quadrupole_coupling_size_MHz": 7.12, "highest_NQR_line_MHz": 1.93}, "P1": {"Vzz_1e21_V_per_m2": -9.08, "asymmetry": 0.37}, "P2": {"Vzz_1e21_V_per_m2": -5.44, "asymmetry": 0.64}, "O1": {"Vzz_1e21_V_per_m2": 6.84, "asymmetry": 0.06, "Vzz_axis": "towards a neighbouring P", "isotope": "17O", "quadrupole_coupling_size_MHz": 4.23, "highest_NQR_line_MHz": 1.27}, "O2": {"Vzz_1e21_V_per_m2": 13.6, "asymmetry": 0.3, "Vzz_axis": "at 24° to its shortest bond (to P)", "isotope": "17O", "quadrupole_coupling_size_MHz": 8.39, "highest_NQR_line_MHz": 2.47}, "O3": {"Vzz_1e21_V_per_m2": 9.48, "asymmetry": 0.21, "Vzz_axis": "at 12° to its shortest bond (to P)", "isotope": "17O", "quadrupole_coupling_size_MHz": 5.87, "highest_NQR_line_MHz": 1.74}, "O4": {"Vzz_1e21_V_per_m2": 13.9, "asymmetry": 0.35, "Vzz_axis": "at 23° to its shortest bond (to P)", "isotope": "17O", "quadrupole_coupling_size_MHz": 8.6, "highest_NQR_line_MHz": 2.52}, "O5": {"Vzz_1e21_V_per_m2": 10.8, "asymmetry": 0.08, "Vzz_axis": "towards a neighbouring P", "isotope": "17O", "quadrupole_coupling_size_MHz": 6.67, "highest_NQR_line_MHz": 2.0}, "O6": {"Vzz_1e21_V_per_m2": 10.0, "asymmetry": 0.35, "Vzz_axis": "at 16° to its shortest bond (to P)", "isotope": "17O", "quadrupole_coupling_size_MHz": 6.2, "highest_NQR_line_MHz": 1.82}}}, "structure": {"cell": {"a": 11.911, "b": 8.335, "c": 9.956, "beta": 117.98}, "sites": [["Mo", "4c", 0.25, 0.25, 0], ["P", "8f", -0.0128, 0.2381, 0.0252], ["P", "8f", 0.1805, 0.0024, 0.6993], ["O", "8f", 0.0369, 0.3804, 0.4099], ["O", "8f", 0.0533, 0.0947, 0.1499], ["O", "8f", 0.0658, 0.2451, 0.9391], ["O", "8f", 0.1435, 0.1503, 0.5875], ["O", "8f", 0.2229, 0.0611, 0.8586], ["O", "8f", 0.2248, 0.4025, 0.8224]], "relaxed_in": "r²SCAN+U (U = 2.7 eV on Mo)", "starting_structure": "a calculated one from the Materials Project"}, "ground_state": {"method": "r²SCAN+U", "program": "dft", "energy_above_hull_meV_per_atom": 33, "magnetic_order": "antiferromagnetic"}, "notes_on_the_results": {"notes": ["By Löwdin's projections, O2's p orbital along the axis of Vzz holds 1.48 electrons, and the two across it 1.80 each on average; O4's p orbital along the axis of Vzz holds 1.47 electrons, and the two across it 1.81 each on average; O5's p orbital along the axis of Vzz holds 1.53 electrons, and the two across it 1.77 each on average. These counts move charge from anions to cations, so they compare only between sites with like neighbours, and to about 0.03 electron. In our tests such counts followed large changes of a gradient, but not always those of about 10%.", "Where the asymmetry is near 1, Vzz's sign and axis say little.", "The remaining notes are on the crystal's structure and ground state.", "Another structure of this formula, one from the Materials Project in space group C2/c too but with its atoms arranged differently, lies 23 meV per atom below the crystal.", "The electrons with a U may settle in several states, and this is the lowest that a search found in this cell."]}, "run_times": {"this_property": ["r²SCAN+U single point with electric field gradients (34 atoms, 100 k-points, spin-polarised): 67 s on 16 vCPUs (AMD EPYC).", "r²SCAN+U single point (34 atoms, 100 k-points, spin-polarised): 88 s on 16 vCPUs (AMD EPYC).", "Together these used 41 vCPU-minutes."]}}